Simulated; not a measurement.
{"formula": "CuPdSbS3", "space_group": "P2_12_12_1", "property": "point defect", "of": {"defect": "V on Cu's site"}, "method": {"name": "HSE06 supercell at one k-point, with the atoms held where r²SCAN left them after a search in PBEsol, and corrected for its size", "program": "VASP 6.6.1, with our DFT code for the band gap and the permittivities, and pydefect 0.10.1 for the correction", "known_error": "Twelve levels of V to Ni in five semiconductors, none an oxide or halide, lay 0.2 eV too near the valence band on average and up to 0.75."}, "notes": ["Charges from +4 to −2 were calculated, in a supercell of 96 atoms whose images lie 12.6 Å apart. There, at one mean-value k-point, away from Γ, VASP relaxed 38 defect structures with PBEsol, and then, with r²SCAN, the best at each charge that the defect held. A relaxation stops, often at its first step in the second functional, once it is predicted to gain under 4 meV more in the first or 8 meV in the second, and that gain is counted. One that runs out of steps may have up to 50 meV left. The size correction (after Kumagai and Oba) uses a static permittivity of 20 to 29 by axis.", "Where V has a partly filled d or f shell, its levels are less sure, since its structures and spins come from semilocal functionals, and a hybrid too can misplace such a shell. This method has missed carriers that trap themselves on low-spin Co in its oxides, so it may miss one on Pd here, and a level near a band edge may in truth be deeper.", "Only the nearest neighbours are listed, so longer bonds may be left out.", "The remaining notes are on the crystal's structure and ground state.", "r²SCAN puts Cu's and Ag's filled d levels too high, so such a compound's gap is typically 0.6 to 1.1 eV too narrow, and can close."], "caution": "Some of these results are doubtful; see the notes after them.", "structure": {"cell": {"a": 5.013, "b": 7.557, "c": 12.714}, "sites": [["Cu", "4a", 0.0266, 0.1184, 0.4361], ["Pd", "4a", 0.0059, 0.6303, 0.7508], ["Sb", "4a", 0.0417, 0.1241, 0.1278], ["S", "4a", 0.2203, 0.1284, 0.9134], ["S", "4a", 0.2284, 0.6295, 0.9161], ["S", "4a", 0.2491, 0.379, 0.7054]], "relaxed_in": "r²SCAN", "starting_structure": "a calculated one from the Open Quantum Materials Database"}, "values": {"host_band_gap_eV": 1.34, "stable_charges": [2, 1, 0], "further_charges_may_be_stable": true, "transition_levels": [{"charges": "+2/+1", "above_valence_band_eV": 0.52, "below_conduction_band_eV": 0.83}, {"charges": "+1/0", "above_valence_band_eV": null, "below_conduction_band_eV": null}]}, "ground_state": {"method": "r²SCAN", "program": "our DFT code", "energy_above_hull_meV_per_atom": 0, "magnetic_order": "none"}, "notes_on_the_results": {"notes": ["VASP then ran HSE06 on six of the defect's structures and on the perfect cell, with the atoms held. Those are the states that were stable in r²SCAN or might become so, with any other spin that lay lowest in PBEsol but that neither of the two could hold, and the hybrid hasn't tested any other charge. The valence-band top is the perfect cell's highest level, moved by r²SCAN's step from its k-point to the true top, and the gap of 1.3 eV is HSE06's by our DFT code. These values leave out spin–orbit coupling, which narrows the ground state's gap by 0.03 eV.", "As the Fermi level rises through the gap, the defect's charge goes from +2 to +1, then 0. (+2/+1) lies 0.52 eV above the valence-band top and 0.83 eV below the conduction-band bottom. (+1/0) isn't settled: at a charge of 0, a further electron may well be held like the one before it, but this method can't show by how much. It isn't known whether the defect can turn negative.", "Counting from the valence-band top, the study from r²SCAN's energies, in the same gap, has (+2/+1) at 0.76 eV; (+1/0) at 1.28 eV.", "At a charge of +2, with two unpaired electrons and 87% of the atoms' spin on one V, it has 4 S at 2.29 to 2.33 Å, where Cu had 4 S at 2.28 Å. At a charge of +1, with three unpaired electrons and 83% of the atoms' spin on one V, it has 4 S at 2.32 to 2.38 Å, where Cu had 4 S at 2.28 Å.", "These further numbers aren't settled. By HSE06's own states, at +4, +2, +1, 0 and −1, (+1/0) lies 0.01 eV inside the conduction band. The energy of so spread an electron depends on the cell. At its one k-point, the perfect crystal's lowest empty level lies 0.20 eV above the conduction-band bottom, and the electron gains up to 0.07 eV by exchange with itself."]}, "run_times": {"this_property": ["Our DFT code, r²SCAN single point (24 atoms, 24 k-points): 25 s on 4 vCPUs (Intel Xeon 6975P-C).", "Our DFT code, HSE06 single point with band energies (24 atoms, 54 k-points, bands at 3 k-points): 5.2 min on 32 vCPUs (Intel Xeon).", "Our DFT code, r²SCAN single point with band energies (24 atoms, 48 k-points, bands at 4 k-points): 47 s on 4 vCPUs (Intel Xeon).", "Our DFT code, r²SCAN DFPT Γ-point phonons, permittivity and Born charges with their ground state (24 atoms, 96 k-points, further k-points of its own for the field's response): 9.1 min on 16 vCPUs (Intel Xeon).", "pydefect, finite-size charge corrections, 44 runs: 2 to 4 s each on 4 vCPUs, summing to 1.8 min.", "Its runs, timed or not, include those on the perfect crystal, and the semilocal search for the defect's structures."]}}